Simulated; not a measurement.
{"formula": "BiAuCl6", "space_group": "P-1", "property": "relaxed structure and formation energy", "method": {"name": "r²SCAN+rVV10", "program": "dft"}, "notes": ["The values with spin–orbit coupling rest on a further run, with no atom moved. All the others leave it out. In our tests on four compounds of Pb, formation energies lay 0.12 eV per atom below measured enthalpies on average without the coupling, and 0.03 below with it.", "The hull is built from a list of measured and predicted phases of these elements, in the same method. Most of those were relaxed by a learned potential and then loosely by DFT, which in a few left the potential's cell as it was.", "In our tests the cohesive energies of 22 transition metals missed by 0.4 eV per atom on average, and a compound carries its elements' errors in proportion.", "Without spin–orbit coupling, which lowers free atoms of Tl, Pb, Bi and Po, the cohesive energy is too high.", "A label such as Bi1 counts that element's sites, in the structure's order.", "The formation energy is relative to rhombohedral Bi, fcc Au and Cl₂ molecules.", "Our list of phases has no other structure of this formula, so none was compared.", "In our tests on compounds of Rh, Ir, Pd, Pt or Au with oxygen or a halogen, the gap in r²SCAN+rVV10 was typically 30 to 50% narrower than HSE06's, which may itself be too wide."], "structure": {"cell": {"a": 6.869, "b": 10.105, "c": 13.688, "alpha": 105.51, "beta": 94.56, "gamma": 109.81}, "sites": [["Bi", "2i", 0.0259, 0.6866, 0.1297], ["Bi", "2i", 0.4069, 0.0737, 0.3791], ["Au", "1a", 0, 0, 0], ["Au", "1h", 0.5, 0.5, 0.5], ["Au", "2i", 0.2987, 0.6358, 0.7672], ["Cl", "2i", 0.0114, 0.942, 0.2754], ["Cl", "2i", 0.0472, 0.4661, 0.2176], ["Cl", "2i", 0.2249, 0.2857, 0.4896], ["Cl", "2i", 0.2427, 0.9522, 0.5146], ["Cl", "2i", 0.246, 0.9024, 0.0342], ["Cl", "2i", 0.2575, 0.1995, 0.9767], ["Cl", "2i", 0.2503, 0.8445, 0.7537], ["Cl", "2i", 0.2688, 0.5657, 0.0206], ["Cl", "2i", 0.2714, 0.6209, 0.4983], ["Cl", "2i", 0.342, 0.4218, 0.7739], ["Cl", "2i", 0.3564, 0.2619, 0.2473], ["Cl", "2i", 0.4086, 0.8145, 0.261]], "relaxed_in": "r²SCAN+rVV10", "before_relaxation": {"source": "a measured one from the Crystallography Open Database", "space_group": "P-1", "cell": {"a": 6.983, "b": 10.093, "c": 13.81, "alpha": 104.98, "beta": 94.73, "gamma": 110.06}, "sites": [["Bi", "2i", 0.0366, 0.6861, 0.1294], ["Bi", "2i", 0.3914, 0.0716, 0.3799], ["Au", "1a", 0, 0, 0], ["Au", "1h", 0.5, 0.5, 0.5], ["Au", "2i", 0.2968, 0.6304, 0.767], ["Cl", "2i", 0.0159, 0.9486, 0.2764], ["Cl", "2i", 0.0423, 0.4657, 0.2169], ["Cl", "2i", 0.2289, 0.2878, 0.4886], ["Cl", "2i", 0.2433, 0.9522, 0.5132], ["Cl", "2i", 0.2435, 0.9069, 0.0351], ["Cl", "2i", 0.2499, 0.1971, 0.9749], ["Cl", "2i", 0.2549, 0.8391, 0.7535], ["Cl", "2i", 0.2652, 0.5673, 0.0213], ["Cl", "2i", 0.2762, 0.6196, 0.4964], ["Cl", "2i", 0.3348, 0.4178, 0.7775], ["Cl", "2i", 0.3658, 0.2727, 0.2482], ["Cl", "2i", 0.4044, 0.817, 0.2613]]}}, "values": {"formation_energy_eV_per_atom": -0.878, "energy_above_hull_meV_per_atom": 0, "cohesive_energy_eV_per_atom": 2.66, "band_gap_eV": 1.87, "gap_is_direct": false, "least_direct_gap_eV": 1.9, "density_g_per_cm3": 4.86, "volume_Å3_per_atom": 26.44, "magnetic_order": "none", "formation_energy_with_spin_orbit_eV_per_atom": -0.83, "band_gap_with_spin_orbit_eV": 1.83, "least_direct_gap_with_spin_orbit_eV": 1.85, "dimensions_of_bonding": 3, "is_polar": false, "nearest_neighbours_Å": {"Au–Cl": 2.29, "Bi–Cl": 2.61}, "neighbours": {"Bi1 and Bi2": "8 Cl at 2.61 to 3.11 Å", "Au1, Au2 and Au3": "4 Cl at 2.29 to 2.30 Å [AuCl₄ square]", "Cl1, Cl4, Cl8 and Cl12": "2 Bi at 2.61 to 2.85 Å (102 to 104° apart)", "Cl2, Cl3, Cl5, Cl6, Cl7, Cl9, Cl10 and Cl11": "1 Au at 2.29 to 2.30 Å and 1 Bi at 2.84 to 3.11 Å (Au–Cl–Bi 96 to 103°)"}, "shortest_distances_of_other_pairs_Å": {"Bi–Au": 3.95}, "lowest_mixture_of_other_formulas": [{"formula": "AuCl3", "space_group": "P2_1/c", "share_of_atoms": 0.5, "formation_energy_eV_per_atom": -0.454, "structure_is_from": "the Materials Project"}, {"formula": "BiCl3", "space_group": "Cmc2_1", "share_of_atoms": 0.5, "formation_energy_eV_per_atom": -1.23, "structure_is_from": "our own calculations"}], "energy_above_that_mixture_meV_per_atom": -36}, "measured": ["Measured at an unlisted temperature: a = 6.983 Å, b = 10.093 Å, c = 13.810 Å, α = 104.98°, β = 94.73° and γ = 110.06° (Beck and Wagner, Zeitschrift für anorganische und allgemeine Chemie, 1997; COD 1510600). The relaxed volume is 2.5% smaller. In the measured cell, the relaxed fractional coordinates put every atom within 0.11 Å of its measured place.", "Measured: volume 27.10 Å³/atom (diffraction)."], "notes_on_the_results": {"notes": ["DFT reaches this structure both by itself and after a learned potential has taken the relaxation's first steps. No distortion of lower symmetry was looked for, except any that an order of spins or orbitals brings, so the crystal may be unstable against one.", "Through its 8 Cl, each Bi shares edges with 2 Bi and 2 Au. Through its 4 Cl, each Au shares edges with 2 Bi.", "The relaxed crystal is itself among the listed phases, one from the Materials Project, and the Materials Project or the COD lists a sample in its space group.", "No moments survive from a start with parallel spins.", "The band gap is indirect, from a point near k = (−0.32, 0.15, 0.41) to the zone-boundary point k = (0.5, −0.5, 0.5). At their nearest, the two edges' k-points lie 0.25 Å⁻¹ apart. The least direct gap lies at a point near k = (−0.51, 0.4, 0.23). Here k is in the reciprocal axes of the conventional cell."], "on_the_method": {"known_error": "On compounds with a large volume per atom in our tests, it missed measured formation enthalpies by 0.06 eV per atom and volumes by 1.7% on average. Its competing phases and elements may have used any of our builds. Put on one zero, their energies agreed within 0.13 meV per atom in nine of ten, but about one magnetic run in fifty ended in another state."}}, "run_times": {"relaxation_and_ground_state": ["The learned potential PET-MAD, first guess at the structure, which DFT may not use (32 atoms): 11 s on 4 vCPUs (Intel Xeon).", "r²SCAN+rVV10 single point, 3 runs (32 atoms): from 10 s (12 k-points) to 20 s (18 k-points, spin-polarised) on 16 vCPUs (AMD EPYC), summing to 47 s.", "r²SCAN+rVV10 relaxation, 4 runs (32 atoms): from 16 s (18 k-points, 2 steps) to 31 s (60 k-points, 2 steps) on 16 vCPUs (AMD EPYC), summing to 96 s.", "r²SCAN+rVV10 single point with band energies, 3 runs (32 atoms, 18 k-points): from 23 s (bands at 15 k-points) to 37 s (bands at 70 k-points) on 16 vCPUs (AMD EPYC), summing to 93 s.", "r²SCAN+rVV10+SOC single point with band energies (32 atoms, 12 k-points, bands at 14 k-points): 48 s on 16 vCPUs (AMD EPYC).", "Together these used 76 vCPU-minutes."]}}